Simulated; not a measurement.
{"material": "amorphous SiO₂/largely crystalline HfO₂ with an oxide layer of 50% Nb and 50% Ta", "family": "dipole layers between amorphous silica and largely crystalline hafnia", "design": {"dopant": "Nb", "codopant": "Ta", "share": 50}, "added_cations_1e14_per_cm2": {"Nb": 3.63, "Ta": 3.63}, "method": "Learned potentials made this structure. NEP89 quenched the two films, and PET-MAD relaxed them, and then, with every mass set to 25 u, melted the middle of the stack at 5000 K, held it at 3200 K for 4.5 ps, cooled it to 1400 K in 9 ps and then to 100 K, and relaxed it. r²SCAN at 500 eV (PAW, Γ point, dipole correction) then relaxed it for up to 12 steps, towards 0.12 eV/Å. Atoms tagged 0 stayed where the potentials put them, and those tagged 2 moved as one body. The undoped stacks' and crystalline oxides' values were calculated beforehand in the DFT code, with the same PAW files. A threshold shift is the vacuum step of a blank, which is the same stack with a layer of HfO₂, less this stack's.", "check_against_measurements": "This method missed its check: for six elements, differences between mean shifts were 0.32 V off, where 0.25 was allowed and predicting no change gives 0.44. That supports a large change's direction, and not its size. The other quantities are unchecked. No measured shift was compared for Nb.", "limits": "There is no silicon channel, gate metal or fixed charge, and the layer was put at the interface by hand. The potentials have no explicit long-range electrostatics. PET-MAD's energies favour large dipoles more than r²SCAN's do, so it probably exaggerates differences between layers. The slab's free faces can set its gap. The melt's height is fixed by an assumed volume for each oxide, which the added thickness mostly repeats.", "note": "This is one small glass. Its step scatters from glass to glass by 0.6 to 1.2 V, depending on the layer, so only the mean of many is a prediction. A state's shares are as the DFT code divides it among the atoms, and another division would give other shares.", "zero_of_the_shifts": "The blank only adds HfO₂ to HfO₂, which should shift nothing, yet its vacuum step lies 0.26 ± 0.05 V from that of the stack with no layer, for an unknown cause. So the zero of these shifts is unsure by about that much, and those from the blank were mostly more negative than the measured ones. This layer's mean shift is negative from the blank and positive from the stack with no layer, so the calculation doesn't show which way it moves a threshold.", "threshold_shift_of_all_cells_V": {"mean": -0.201, "standard_error": 0.067, "cells": 128, "mean_from_the_stack_with_no_layer": 0.063}, "r2SCAN": {"vacuum_step_hafnia_less_silica_eV": -0.124, "slab_gap_eV": 2.869, "highest_filled_state_shares": {"O": 0.95, "Si": 0.0, "Hf": 0.05, "Nb": 0.0, "Ta": 0.0}, "lowest_empty_state_shares": {"O": 0.33, "Si": 0.02, "Hf": 0.0, "Nb": 0.59, "Ta": 0.06}, "threshold_shift_V": -1.737, "largest_force_left_eV_per_angstrom": 0.793, "dopants": {"Nb": {"effective_coordination_number": 4.4, "oxygen_bond_angstrom": 1.879, "share_of_its_oxygens_on_Si": 0.44, "share_of_its_oxygens_on_Hf": 0.12}, "Ta": {"effective_coordination_number": 5.22, "oxygen_bond_angstrom": 1.944, "share_of_its_oxygens_on_Si": 0.16, "share_of_its_oxygens_on_Hf": 0.47}}, "Si_O_Si_bridges": 43, "oxygens_on_one_Si": 10, "O_O_bonds": 0}, "structure_from_the_learned_potentials": {"cell_angstrom": [10.5, 10.5, 30.0], "elements": "O O O O Si O Si O O O O O Si O O Si Si Si O Si Si O O O Si O Si O O Si O O O Si O O O O O Si Si O O Si O O O O O Si Si O O O O O O Si Si O Si O O O Si Si O O Si O O Si O Hf Hf O O O O O O O O O O O O Hf O O Hf Hf O O O Hf Hf O O Hf O Hf Hf O Hf Hf Hf Hf O O Hf O Hf O O O O O O O O O O Hf O O O O Hf Hf Hf Hf O O O O Hf O Hf O O Hf O O O O Nb Ta O O O O Ta Nb O Ta O Ta O Nb O O O O O O O Nb O O O O", "tags": "0100111100100001010001101111000100100000111011001000101111110001101011012121122222111221122212221112111211211122221211112111212221121222222121111111111111111111111111111111", "positions_angstrom": [[7.958, 3.794, 7.798], [6.293, 8.384, 10.131], [5.118, 6.359, 5.498], [9.864, 5.05, 6.247], [2.977, 9.492, 9.769], [0.3, 3.166, 9.497], [3.196, 3.38, 11.722], [4.887, 9.86, 12.829], [9.252, 0.925, 7.95], [0.346, 1.408, 5.817], [4.223, 5.976, 10.507], [6.62, 9.999, 7.812], [1.799, 3.466, 8.761], [5.679, 4.941, 7.587], [5.818, 0.955, 5.639], [9.77, 0.026, 13.738], [1.825, 1.175, 6.494], [5.303, 8.434, 13.531], [1.164, 7.209, 6.705], [4.845, 2.131, 6.19], [5.746, 4.946, 5.954], [6.161, 3.908, 9.838], [6.406, 1.49, 12.107], [1.703, 10.051, 6.5], [10.247, 3.122, 11.002], [4.337, 7.238, 12.958], [7.004, 7.47, 11.298], [6.56, 5.92, 11.447], [5.318, 7.782, 7.828], [0.31, 5.913, 7.279], [3.46, 8.271, 6.153], [2.363, 4.089, 12.9], [8.858, 8.914, 8.979], [5.643, 9.071, 8.761], [3.346, 8.39, 10.852], [2.117, 8.838, 8.578], [7.311, 4.863, 5.49], [4.976, 3.59, 5.438], [1.847, 2.175, 7.782], [2.095, 8.552, 6.98], [9.524, 7.591, 9.517], [9.533, 1.361, 14.59], [7.718, 0.497, 10.116], [9.296, 1.217, 6.32], [5.733, 0.557, 17.12], [2.812, 3.531, 10.08], [4.357, 10.012, 9.079], [9.771, 6.56, 8.304], [8.57, 7.168, 10.81], [6.4, 3.652, 8.271], [5.002, 7.804, 6.228], [8.697, 2.614, 5.744], [0.398, 7.664, 10.363], [8.28, 0.032, 5.771], [0.623, 10.322, 12.789], [10.255, 0.19, 10.264], [2.054, 6.469, 12.002], [9.004, 0.02, 9.256], [7.89, 1.164, 11.594], [1.411, 6.298, 14.806], [6.719, 10.214, 6.175], [3.318, 1.574, 5.916], [5.481, 2.404, 7.7], [0.836, 2.133, 11.72], [0.889, 0.544, 11.358], [8.514, 4.124, 6.302], [2.249, 0.17, 10.576], [6.064, 8.851, 5.55], [5.446, 4.932, 10.872], [6.76, 8.118, 12.78], [1.253, 4.799, 8.012], [3.527, 6.994, 11.576], [6.365, 2.358, 22.738], [8.974, 9.405, 20.356], [7.829, 2.355, 24.131], [10.219, 2.51, 18.957], [7.464, 2.306, 18.923], [1.111, 5.858, 22.742], [1.112, 9.362, 22.738], [1.114, 2.361, 22.748], [9.087, 9.371, 22.541], [3.876, 7.612, 24.497], [10.273, 0.666, 20.801], [1.141, 3.905, 16.502], [0.042, 9.4, 18.968], [6.682, 4.104, 24.56], [3.839, 9.372, 22.542], [0.915, 7.474, 19.051], [7.701, 4.089, 20.779], [3.874, 4.11, 24.508], [5.252, 7.606, 23.032], [7.834, 5.855, 24.13], [6.695, 7.099, 17.152], [1.437, 7.611, 24.55], [9.09, 2.359, 22.549], [5.246, 0.608, 23.03], [6.236, 3.97, 19.327], [3.484, 1.833, 12.204], [7.771, 7.476, 20.409], [10.496, 0.611, 23.033], [5.031, 0.556, 20.866], [6.268, 7.689, 19.077], [3.733, 9.385, 20.455], [6.687, 7.606, 24.556], [3.652, 5.885, 20.379], [6.321, 0.637, 19.172], [7.834, 9.36, 24.127], [3.534, 2.331, 20.392], [2.491, 7.814, 20.289], [2.494, 0.452, 20.231], [2.584, 5.858, 24.127], [6.361, 9.357, 22.742], [2.582, 2.359, 24.136], [9.122, 4.11, 24.504], [2.474, 4.137, 20.696], [1.43, 0.608, 24.56], [0.37, 1.26, 16.868], [9.873, 9.275, 14.786], [5.004, 7.647, 20.901], [9.108, 6.524, 15.958], [9.121, 0.608, 24.506], [10.265, 7.562, 20.842], [4.945, 4.095, 20.926], [8.896, 5.765, 20.425], [6.679, 0.608, 24.556], [4.911, 9.219, 18.797], [3.872, 0.611, 24.504], [1.433, 4.112, 24.562], [10.499, 7.611, 23.028], [8.87, 2.322, 20.446], [1.079, 4.144, 19.217], [10.498, 4.108, 23.036], [10.292, 4.151, 20.899], [9.089, 5.861, 22.544], [9.126, 7.612, 24.498], [3.841, 5.856, 22.544], [2.583, 9.363, 24.126], [3.839, 2.363, 22.55], [5.246, 4.104, 23.036], [6.086, 4.08, 17.135], [6.363, 5.854, 22.745], [0.968, 0.827, 18.764], [10.251, 5.826, 18.892], [0.258, 3.545, 14.24], [2.224, 2.495, 18.81], [4.962, 2.353, 19.039], [10.494, 7.567, 15.391], [10.131, 2.673, 15.892], [8.708, 3.766, 16.398], [4.721, 3.968, 11.942], [3.978, 0.736, 14.902], [8.565, 0.086, 12.619], [7.625, 5.547, 16.726], [5.476, 3.943, 15.401], [7.765, 0.575, 20.707], [1.786, 4.492, 14.771], [6.592, 5.325, 14.95], [4.344, 10.134, 16.403], [5.077, 8.698, 15.117], [4.892, 1.181, 13.235], [7.504, 9.424, 18.869], [8.781, 2.513, 11.335], [2.269, 5.828, 18.827], [10.221, 4.665, 11.547], [7.778, 5.316, 18.618], [3.658, 4.259, 15.295], [5.181, 5.845, 19.081], [0.21, 6.45, 11.846], [0.837, 7.846, 16.96], [5.867, 2.42, 14.443], [2.809, 10.287, 17.375], [9.994, 7.111, 13.317]]}, "structure_after_r2SCAN": {"cell_angstrom": [10.5, 10.5, 30.0], "elements": "O O O O Si O Si O O O O O Si O O Si Si Si O Si Si O O O Si O Si O O Si O O O Si O O O O O Si Si O O Si O O O O O Si Si O O O O O O Si Si O Si O O O Si Si O O Si O O Si O Hf Hf O O O O O O O O O O O O Hf O O Hf Hf O O O Hf Hf O O Hf O Hf Hf O Hf Hf Hf Hf O O Hf O Hf O O O O O O O O O O Hf O O O O Hf Hf Hf Hf O O O O Hf O Hf O O Hf O O O O Nb Ta O O O O Ta Nb O Ta O Ta O Nb O O O O O O O Nb O O O O", "tags": "0100111100100001010001101111000100100000111011001000101111110001101011012121122222111221122212221112111211211122221211112111212221121222222121111111111111111111111111111111", "positions_angstrom": [[7.958, 3.794, 7.798], [6.32, 8.362, 10.1], [5.118, 6.359, 5.498], [9.864, 5.05, 6.247], [2.992, 9.456, 9.772], [0.313, 3.263, 9.537], [3.288, 3.282, 11.582], [4.987, 9.686, 12.626], [9.252, 0.925, 7.95], [0.346, 1.408, 5.817], [4.333, 5.844, 10.307], [6.62, 9.999, 7.812], [1.799, 3.466, 8.761], [5.679, 4.941, 7.587], [5.818, 0.955, 5.639], [9.684, 0.112, 13.8], [1.825, 1.175, 6.494], [5.393, 8.273, 13.336], [1.164, 7.209, 6.705], [4.845, 2.131, 6.19], [5.746, 4.946, 5.954], [6.223, 3.783, 9.84], [6.375, 1.458, 12.091], [1.703, 10.051, 6.5], [10.249, 3.168, 11.045], [4.471, 7.063, 12.741], [7.069, 7.407, 11.21], [6.628, 5.856, 11.349], [5.318, 7.782, 7.828], [0.31, 5.913, 7.279], [3.46, 8.271, 6.153], [2.378, 4.053, 12.631], [8.858, 8.914, 8.979], [5.643, 9.071, 8.761], [3.499, 8.287, 10.702], [2.117, 8.838, 8.578], [7.311, 4.863, 5.49], [4.976, 3.59, 5.438], [1.847, 2.175, 7.782], [2.095, 8.552, 6.98], [9.564, 7.586, 9.52], [9.316, 1.386, 14.724], [7.729, 0.514, 10.106], [9.296, 1.217, 6.32], [5.967, 0.33, 16.567], [2.922, 3.445, 9.96], [4.357, 10.012, 9.079], [9.771, 6.56, 8.304], [8.599, 7.111, 10.739], [6.4, 3.652, 8.271], [5.002, 7.804, 6.228], [8.697, 2.614, 5.744], [0.459, 7.55, 10.334], [8.28, 0.032, 5.771], [0.573, 10.44, 12.887], [10.268, 0.15, 10.271], [2.188, 6.375, 11.743], [9.013, 0.018, 9.266], [7.864, 1.188, 11.588], [0.922, 5.985, 13.96], [6.719, 10.214, 6.175], [3.318, 1.574, 5.916], [5.481, 2.404, 7.7], [0.857, 2.126, 11.64], [0.864, 0.526, 11.401], [8.514, 4.124, 6.302], [2.226, 0.014, 10.689], [6.064, 8.851, 5.55], [5.525, 4.851, 10.82], [6.89, 8.001, 12.714], [1.253, 4.799, 8.012], [3.647, 6.871, 11.365], [6.828, 2.252, 22.016], [9.306, 9.254, 19.662], [8.293, 2.25, 23.408], [10.483, 2.515, 17.994], [7.872, 2.264, 18.19], [1.575, 5.752, 22.019], [1.575, 9.257, 22.016], [1.578, 2.255, 22.026], [9.551, 9.265, 21.818], [4.339, 7.506, 23.775], [10.748, 0.666, 20.025], [1.34, 4.004, 16.316], [0.324, 9.247, 18.263], [7.145, 3.998, 23.838], [4.302, 9.266, 21.819], [1.325, 7.394, 18.349], [8.135, 3.995, 20.06], [4.337, 4.004, 23.785], [5.715, 7.5, 22.309], [8.298, 5.749, 23.407], [6.907, 7.03, 16.412], [1.9, 7.505, 23.828], [9.553, 2.253, 21.826], [5.709, 0.502, 22.308], [6.606, 3.907, 18.678], [3.494, 1.75, 12.095], [8.207, 7.414, 19.805], [10.959, 0.505, 22.31], [5.511, 0.351, 20.086], [6.715, 7.432, 18.392], [4.123, 9.279, 19.698], [7.15, 7.5, 23.834], [4.015, 5.838, 19.713], [6.789, 0.622, 18.493], [8.298, 9.254, 23.405], [3.924, 2.268, 19.74], [2.858, 7.722, 19.658], [2.921, 0.404, 19.814], [3.047, 5.752, 23.405], [6.825, 9.252, 22.019], [3.046, 2.254, 23.413], [9.585, 4.004, 23.782], [2.914, 4.08, 19.975], [1.894, 0.502, 23.837], [0.959, 0.942, 16.289], [9.781, 9.374, 14.85], [5.427, 7.568, 20.18], [9.383, 6.622, 15.743], [9.584, 0.502, 23.783], [10.695, 7.456, 20.141], [5.375, 3.984, 20.252], [9.314, 5.695, 19.739], [7.142, 0.502, 23.834], [5.151, 8.736, 17.93], [4.336, 0.505, 23.781], [1.897, 4.006, 23.84], [10.962, 7.505, 22.306], [9.319, 2.276, 19.707], [1.501, 4.1, 18.461], [10.961, 4.002, 22.314], [10.719, 3.996, 20.142], [9.552, 5.755, 21.822], [9.59, 7.506, 23.775], [4.305, 5.75, 21.822], [3.046, 9.257, 23.403], [4.302, 2.257, 21.827], [5.71, 3.999, 22.313], [6.294, 4.099, 16.523], [6.826, 5.748, 22.023], [1.439, 0.61, 18.25], [10.629, 5.774, 18.199], [0.732, 2.941, 14.202], [2.547, 2.341, 18.229], [5.359, 2.267, 18.374], [10.599, 7.665, 14.964], [10.408, 2.45, 15.91], [9.034, 3.889, 15.991], [4.783, 3.923, 11.916], [3.954, 0.373, 14.729], [8.54, 0.133, 12.629], [7.882, 5.462, 16.05], [5.533, 4.045, 14.863], [8.245, 0.52, 19.979], [1.847, 4.386, 14.493], [6.866, 5.2, 14.317], [4.549, 9.747, 16.265], [5.104, 8.427, 14.909], [4.819, 0.979, 13.163], [7.773, 9.294, 18.233], [8.785, 2.527, 11.341], [2.658, 5.782, 18.14], [10.198, 4.685, 11.679], [7.987, 5.469, 18.038], [3.727, 4.506, 14.927], [5.48, 5.705, 18.407], [0.341, 6.461, 11.926], [1.446, 7.74, 16.202], [5.661, 2.315, 14.352], [3.049, 9.973, 17.417], [10.024, 7.71, 12.983]]}, "run_times": ["melt and quench of 2 cells with the learned potential PET-MAD, 64 runs (172 atoms): 2,566 to 5,999 s each on 4 vCPUs (AMD EPYC, Intel Xeon).", "r²SCAN relaxation, 128 runs (172 atoms): 135 to 1,030 s each on 16 vCPUs (AMD EPYC, Intel Xeon).", "HSE06 single point, 4 runs (172 atoms): 442 to 1,088 s each on 16 vCPUs (AMD EPYC, Intel Xeon)."]}